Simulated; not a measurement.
{"formula": "RbCdNiCl6", "space_group": "C2", "property": "magnetic ground state among collinear orders", "method": {"name": "r²SCAN+U+rVV10 (U = 2.4 eV on Ni)", "program": "dft", "known_error": "On oxides and halides with a U in our tests, it told rightly whether a magnet has a net moment or is an antiferromagnet in 158 of 184, missed measured ordered moments by 0.3 μB on average, and gave an order to 10 of 11 that really have none. Its competing phases and elements may have used any of our builds. Put on one zero, their energies agreed within 0.13 meV per atom in nine of ten, but about one magnetic run in fifty ended in another state."}, "notes": ["The moments are spins alone, and a site's is that within a sphere whose radius is about 0.4 of its atom's shortest bond.", "A label such as Cl1 counts that element's sites, in the structure's order.", "In our tests on five chlorides and bromides, the gap in r²SCAN with a U was up to 1.5 eV too narrow."], "caution": "Some of these results are doubtful; see the notes after them.", "structure": {"cell": {"a": 6.699, "b": 10.595, "c": 7.204, "beta": 93.59}, "sites": [["Rb", "2a", 0, 0, 0], ["Cd", "2b", 0, 0.6788, 0.5], ["Ni", "2b", 0, 0.3254, 0.5], ["Cl", "4c", 0.1425, 0.4767, 0.6821], ["Cl", "4c", 0.1655, 0.1806, 0.6809], ["Cl", "4c", 0.2195, 0.8161, 0.715]], "relaxed_in": "r²SCAN+U+rVV10 (U = 2.4 eV on Ni)", "starting_structure": "a calculated one from the Alexandria database"}, "values": {"magnetic_order": "antiferromagnetic", "kind_of_order_is_decided_in_this_method": false, "net_moment_μB_per_formula_unit": 0.0, "site_moments_μB": {"Ni": [1.19, -1.19], "Cl1": [0.06, -0.06], "Cl2": [0.05, -0.05], "Cl3": [0.09, -0.09]}, "list_of_orders": [{"order": "the ground state's order (spins opposed in all of the Ni–Ni pairs at 6.27 Å and all at 7.20 Å)", "energy_meV_per_magnetic_atom": -0.9}, {"order": "spins opposed in all of the Ni–Ni pairs at 6.27 Å and none at 7.20 Å", "energy_meV_per_magnetic_atom": -0.9}, {"order": "spins opposed in half of the Ni–Ni pairs at 6.27 Å and all at 7.20 Å", "energy_meV_per_magnetic_atom": -0.7}, {"order": "spins opposed in half of the Ni–Ni pairs at 6.27 Å and none at 7.20 Å", "energy_meV_per_magnetic_atom": -0.7}, {"order": "parallel spins", "energy_meV_per_magnetic_atom": 0}]}, "ground_state": {"method": "r²SCAN+U+rVV10", "program": "dft", "energy_above_hull_meV_per_atom": 120}, "notes_on_the_results": {"notes": ["By their coarse meshes of k-points, the list's energies can be several meV off.", "The magnetic order is undecided, since the lowest states are too close to rank with confidence. One of them has a net moment of 1.0 μB per formula unit, and the values are for another. Spins are opposed in all of the Ni–Ni pairs at 6.27 Å and in none at 6.70 Å. With its spins parallel, the net moment is 1.00 μB per formula unit, which counts the spin outside the spheres too.", "This is the lowest state found from seven collinear starts. The list's distances and energies, per Ni, are from rougher runs with fewer k-points, on the structure relaxed from parallel spins. With the full k-points, and relaxed only where that promised a gain, this state lies 0.9 meV per Ni below parallel spins. Relaxing this order promised next to no gain, so its structure is the one to which the parallel start relaxed. The gap depends on the order: in r²SCAN+U+rVV10 and on the same k-points, another state, with a net moment of 1.0 μB per formula unit, has a gap that is 0.05 eV narrower. The list leaves out further states, from +0.2 up.", "The electrons with a U may settle in several states, and this is the lowest that a search found in this cell."]}}